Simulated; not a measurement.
{"formula": "Li6NiCo(CO3)2(PO4)2", "space_group": "Pm", "property": "band gap", "method": {"name": "HSE06, without phonons or spin–orbit coupling", "program": "dft", "known_error": "In our tests on 44 magnetic insulators of 3d metals, HSE06 missed the measured gap, mostly an edge of absorption, by 0.7 eV on average, and was usually too wide."}, "notes": ["Whether the gap is direct is judged in the zone of the magnetic cell, which is twice as large as the crystal's primitive cell and folds its bands.", "Excitations within a partly filled d shell can absorb light far below this gap.", "The remaining notes are on the crystal's structure and ground state.", "r²SCAN+U can choose the wrong magnetic order, or give one to a crystal that really has none."], "structure": {"cell": {"a": 4.912, "b": 6.348, "c": 8.355, "beta": 96}, "sites": [["Li", "1a", 0, 0, 0], ["Li", "1b", 0.4093, 0.5, 0.2077], ["Li", "2c", 0.4712, 0.2362, 0.8306], ["Li", "2c", 0.9408, 0.2658, 0.3776], ["Ni", "1a", 0.4152, 0, 0.4348], ["Co", "1b", 0.9912, 0.5, 0.7719], ["C", "1a", 0.5272, 0, 0.1457], ["C", "1b", 0.8804, 0.5, 0.0645], ["P", "1a", 0.9387, 0, 0.6914], ["P", "1b", 0.4759, 0.5, 0.5138], ["O", "1a", 0.0459, 0, 0.5268], ["O", "1a", 0.2761, 0, 0.1746], ["O", "1a", 0.5972, 0, 0.0019], ["O", "1a", 0.6215, 0, 0.667], ["O", "1a", 0.7108, 0, 0.2689], ["O", "1b", 0.1309, 0.5, 0.0356], ["O", "1b", 0.372, 0.5, 0.6793], ["O", "1b", 0.6955, 0.5, 0.9418], ["O", "1b", 0.7932, 0.5, 0.536], ["O", "1b", 0.8108, 0.5, 0.2082], ["O", "2c", 0.0431, 0.1875, 0.7988], ["O", "2c", 0.3692, 0.3117, 0.4081]], "relaxed_in": "r²SCAN+U (U = 2.4 eV on Ni and 2.3 eV on Co)", "starting_structure": "a calculated one from the Materials Project"}, "values": {"band_gap_eV": 4.89, "gap_type": "indirect, but nearly direct", "least_direct_gap_eV": 4.92, "sizes_of_the_largest_moments_within_atomic_spheres_μB": {"Co": 2.6, "Ni": 1.72}}, "ground_state": {"method": "r²SCAN+U", "program": "dft", "energy_above_hull_meV_per_atom": 52, "band_gap_eV": 3.81, "magnetic_order": "antiferromagnetic"}, "run_times": {"this_property": ["HSE06 single point with band energies (52 atoms, 12 k-points, bands at 4 k-points, spin-polarised): 6.9 min on 16 vCPUs (Intel Xeon)."]}}